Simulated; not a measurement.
{"formula": "Sm2AlGe6", "space_group": "C2/m", "property": "Bader charges", "method": {"name": "r²SCAN, with Bader's analysis of the density", "program": "our DFT code", "known_error": "In our tests on ten compounds of lanthanides with 4f in the core, our DFT code's charge on the lanthanide was 0.03 to 0.08 e higher than VASP's, and no other element's differed by more."}, "notes": ["Sites are numbered by element in the order of the structure's list, and are given only where an element's atoms differ by 0.05 e or more.", "A Bader charge is not an oxidation state: in a salt it's usually smaller, and in an alloy it also counts how the atoms share the space.", "Our own script averages the atoms' charges, and gives any maximum of the density on a bond between two like atoms of a non-metal or metalloid to those atoms.", "Electrons between the atoms, as in an electride, count as an atom's unless the density has a maximum there.", "The remaining notes are on the crystal's structure and ground state.", "Sm is calculated as trivalent, with its 4f electrons held in the core, so their moment and levels are left out. Its PAW file is pslibrary's, regenerated with an added f projector that was set by agreement with VASP."], "values": {"mean_charges_e": {"Sm": 1.48, "Al": 1.69, "Ge": -0.77}, "charges_of_unlike_sites_e": {"Ge1": -0.63, "Ge2": -1.37, "Ge3": -0.87, "Ge4": -0.62, "Ge5": -0.58}, "mean_basin_volumes_Å3": {"Sm": 19.4, "Al": 8.4, "Ge": 23.2}}, "structure": {"cell": {"a": 8.316, "b": 8.644, "c": 10.609, "beta": 101.88}, "sites": [["Sm", "8j", 0.0885, 0.2472, 0.3372], ["Al", "4i", 0.1981, 0, 0.8027], ["Ge", "4i", 0.0707, 0, 0.1151], ["Ge", "4i", 0.1462, 0, 0.5611], ["Ge", "4i", 0.3642, 0, 0.4154], ["Ge", "4i", 0.4908, 0, 0.1157], ["Ge", "8j", 0.2184, 0.2874, 0.8845]], "relaxed_in": "r²SCAN", "starting_structure": "a calculated one from the Materials Project"}, "ground_state": {"method": "r²SCAN", "program": "our DFT code", "energy_above_hull_meV_per_atom": 29, "magnetic_order_without_4f_moments": "none"}, "run_times": {"this_property": ["Our DFT code, r²SCAN single point with Bader charges (18 atoms, 240 k-points): 47 s on 16 vCPUs (AMD EPYC)."]}}